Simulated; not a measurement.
{"formula": "Y2Ir4AlSi3", "space_group": "P-4m2", "property": "Bader charges", "method": {"name": "r²SCAN, with Bader's analysis of the density", "program": "our DFT code", "known_error": "In our tests on over 100 crystals, our DFT code's and VASP's mean charges of an element differed by 0.01 e in the median, and by about 0.3 e at most, in perchlorates, where our DFT code's match a calculation with all the electrons."}, "notes": ["Sites are numbered by element in the order of the structure's list, and are given only where an element's atoms differ by 0.05 e or more.", "A Bader charge is not an oxidation state: in a salt it's usually smaller, and in an alloy it also counts how the atoms share the space.", "Our own script averages the atoms' charges, and gives any maximum of the density on a bond between two like atoms of a non-metal or metalloid to those atoms.", "Electrons between the atoms, as in an electride, count as an atom's unless the density has a maximum there.", "The values leave out spin–orbit coupling."], "values": {"mean_charges_e": {"Y": 1.83, "Ir": -2.18, "Al": 2.02, "Si": 1.01}, "charges_of_unlike_sites_e": {"Ir1": -1.54, "Ir2": -1.57, "Ir3": -2.8, "Si1": 0.68, "Si2": 1.18}, "mean_basin_volumes_Å3": {"Y": 14.4, "Ir": 25.1, "Al": 5.8, "Si": 11.0}}, "structure": {"cell": {"a": 4.091, "c": 10.034}, "sites": [["Y", "2g", 0, 0.5, 0.2489], ["Ir", "1a", 0, 0, 0], ["Ir", "1b", 0.5, 0.5, 0], ["Ir", "2g", 0, 0.5, 0.6371], ["Al", "1c", 0.5, 0.5, 0.5], ["Si", "1d", 0, 0, 0.5], ["Si", "2g", 0, 0.5, 0.872]], "relaxed_in": "r²SCAN", "starting_structure": "a calculated one from the Alexandria database"}, "ground_state": {"method": "r²SCAN", "program": "our DFT code", "energy_above_hull_meV_per_atom": 4, "magnetic_order": "none"}, "run_times": {"this_property": ["Our DFT code, r²SCAN single point with Bader charges (10 atoms, 576 k-points): 52 s on 4 vCPUs (AMD EPYC)."]}}